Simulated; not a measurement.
{"formula": "TlCuScCl6", "space_group": "C2", "property": "orbital make-up of the electronic states", "method": {"name": "r²SCAN+U+rVV10 (U = 3 eV on Cu), with Löwdin's projections of the states", "program": "our DFT code", "known_error": "In our tests on eleven compounds of Cr to Ni, VASP's U, which acts on other orbitals than our DFT code's, gave the d states 1 to 9 points more of the valence edge, in one made the lowest empty state another band's, and moved the d states' centre up by up to 0.4 eV and the anion's p down by up to 0.6 in the five where those were compared, while another choice of orbitals often changes a share by 10 to 60% of itself."}, "notes": ["Our DFT code projects the states on free atoms' orbitals, made orthogonal by Löwdin's method, and our own script averages over energy, so counts and shares are approximate.", "A shell's centre is the mean energy of the middle 80% of its filled states, over all its element's atoms, and its marks are the means around their 10% and 90% points. Its count includes its share of the bonds, so a formally empty shell has one too.", "Energies are from the valence-band top, and states are counted down to −12 eV, or −17 for Tl 6s, Tl 6p, Sc 3d and Cl 3p. A shell may have gaps between its marks, so its centre is a mean and needn't be a level. Weight in a distant band can pull a mark far out, and the centre too.", "The U lowers the filled states of the shell that it acts on and raises the empty ones, so these figures depend on its size.", "The shares of the highest filled and the lowest empty state are means over any states that are degenerate with them. Those within 0.3 eV can differ, since a flatter band nearby can outweigh that state.", "The rest of the states lies in shells that aren't named, such as most elements' outer s, or in no orbital, as between the atoms. Most metals' empty p shells aren't projected on, so their neighbours' counts and shares take in part of that weight.", "The d shell of Sc is wide enough to take in part of the neighbours' states, so its weight in the filled states can be too high.", "These states are calculated without spin–orbit coupling, which would split Tl 6p.", "The remaining notes are on the crystal's structure and ground state.", "In our tests on five chlorides and bromides, the gap in r²SCAN with a U was up to 1.5 eV too narrow.", "r²SCAN+U+rVV10 can choose the wrong magnetic order, or give one to a crystal that really has none.", "Where Cu is beyond divalent, the gap and the moments can be false: r²SCAN with a U gave both to LaCuO₃, whose films are paramagnetic metals (Wang et al., arXiv:2504.07369, 2025)."], "caution": "The crystal's structure or ground state is in some doubt; see the notes after the results.", "structure": {"cell": {"a": 6.717, "b": 10.627, "c": 6.837, "beta": 94.98}, "sites": [["Tl", "2a", 0, 0, 0], ["Cu", "2b", 0, 0.3158, 0.5], ["Sc", "2b", 0, 0.6598, 0.5], ["Cl", "4c", 0.1178, 0.4722, 0.7104], ["Cl", "4c", 0.178, 0.7946, 0.7396], ["Cl", "4c", 0.1867, 0.1661, 0.6786]], "relaxed_in": "r²SCAN+U+rVV10 (U = 3 eV on Cu)", "starting_structure": "a calculated one from the Alexandria database"}, "values": {"filled_shells": {"Tl 6s": {"electrons_per_atom": 2.0, "centre_eV": -2.67, "lower_mark_eV": -4.7, "upper_mark_eV": -0.2}, "Tl 6p": {"electrons_per_atom": 0.7, "centre_eV": null, "lower_mark_eV": null, "upper_mark_eV": -1.3}, "Cu 3d": {"electrons_per_atom": 9.3, "centre_eV": -3.53, "lower_mark_eV": -5.0, "upper_mark_eV": -1.7}, "Sc 3d": {"electrons_per_atom": 1.5, "centre_eV": null, "lower_mark_eV": null, "upper_mark_eV": -1.2}, "Cl 3p": {"electrons_per_atom": 5.5, "centre_eV": -2.08, "lower_mark_eV": -3.9, "upper_mark_eV": -0.8}}, "shares_within_0.3_eV_of_the_valence_band_top_percent": {"Cl 3p": 65, "Tl 6s": 25, "Cu 3d": 6, "Sc 3d": 2, "Tl 6p": 1, "the rest": 2}, "shares_within_0.3_eV_of_the_conduction_band_bottom_percent": {"Cu 3d": 53, "Cl 3p": 40, "Tl 6s": 1, "Tl 6p": 1, "Sc 3d": 1, "the rest": 3}, "shares_of_the_highest_filled_state_percent": {"Cl 3p": 63, "Tl 6s": 34, "Cu 3d": 1, "Tl 6p": 1, "the rest": 1}, "shares_of_the_lowest_empty_state_percent": {"Cu 3d": 54, "Cl 3p": 39, "Sc 3d": 2, "Tl 6s": 1, "Tl 6p": 1, "the rest": 3}}, "ground_state": {"method": "r²SCAN+U+rVV10", "program": "our DFT code", "energy_above_hull_meV_per_atom": 38, "magnetic_order": "antiferromagnetic"}, "notes_on_the_results": {"notes": ["Part of Tl 6p lies far down, among the s bands, which pull its lower mark down to −14.6 eV, and can pull its centre too, which comes out at −5.26 eV, so neither is given as a value.", "Part of Sc 3d lies far down, among the s bands, which pull its lower mark down to −11.4 eV, and can pull its centre too, which comes out at −3.04 eV, so neither is given as a value.", "The remaining notes are on the crystal's structure and ground state.", "The electrons with a U may settle in several states, and this is the lowest that a search found in this cell."]}, "run_times": {"this_property": ["Our DFT code, r²SCAN+U+rVV10 single point with density of states (18 atoms, 75 k-points, 400-point k-mesh for the density of states, spin-polarised): 4.9 min on 16 vCPUs (Intel Xeon)."]}}